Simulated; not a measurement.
{"property": "migration barrier of a dopant or an impurity", "host": "CdTe", "host_structure": "zinc-blende", "guest": "B", "defect": "interstitial B", "charge": 1, "unpaired_electrons": 0, "choice_of_charge": "A rough first look in r²SCAN tried the charges +3, +1 and −1. This one was taken as the lowest of those over part of the gap. It needn't be the stable one at a given Fermi level.", "definition": "The highest point of the lowest path that was found on which the guest can travel without end in at least one direction, counted from the defect's lowest form (a form is a relaxed local minimum), at a fixed charge and spin. As for diffusion in equilibrium, the path needn't pass through that form, though a guest that starts there has to get out of it first. The guest may take a host atom's site while that atom stays beside it (within 3.3 Å for the lowest form, unless the path has a lower one, and about 4.7 Å on the way, or 0.3 Å more in the larger cell). It leaves out the energy to form the defect, and any trapping at others.", "method": "Plane-wave PAW DFT in our DFT code, on the host's r²SCAN lattice, with the supercell fixed and all atoms free. Forms were relaxed from many starts and joined by climbing-image elastic bands, in r²SCAN at 420 eV, in 64 sites with 2×2×2 k-points. The search then went on from its low forms and hops in 128 sites with one mean-value k-point. In all it took 121 relaxations and 84 bands in r²SCAN. r²SCAN's barrier is from single points on the deciding structures, at 520 eV with 2×2×2 k-points. HSE06's adds to each of those the change from r²SCAN to HSE06 in the 64-site cell, where both relaxed the forms and the bands. HSE06 had no search of its own. The barrier has no spin polarisation. Single points at 420 eV, with the searches' k-points, then tested the lowest form and the highest saddle against r²SCAN's triplet and, if that lay under 2.5 eV above, against a start with opposite spins. Warnings about magnetism can come from those. A charged cell has a uniform background, and no correction, which would nearly cancel in a barrier. There is no zero-point, thermal, spin–orbit or added dispersion term.", "known_errors": "Against measured barriers of interstitials, r²SCAN missed 13 in covalent semiconductors, mostly silicon, by 0.11 eV on average (at worst 0.75 too low); 5 of H, Li and He in TiO₂, SnO₂ and In₂O₃ by 0.42 eV on average (at worst 1.15 too low); and 10 loosely measured ones, most in nitrides, by 0.43 eV on average (at worst 1.15 too low). HSE06 did about as well. None was of a halogen or in HfO₂, ZrO₂ or Al₂O₃, and a measured barrier can include trapping or be along a harder direction. The search can miss a lower form or path. A second one, with other random starts and twice the effort, moved 3 of 97 barriers by over 0.1 eV. VASP, on the same structures, came within 0.02 eV of 18 r²SCAN barriers of closed-shell defects in hosts with a gap, on average, and 0.11 at worst.", "migration_barrier_eV": {"r2SCAN": 0.73, "HSE06": 0.83}, "r2SCAN_barrier_is_for_travel": "in all three dimensions", "directions": {"about": "These are r²SCAN's as relaxed, and those by extent count from form A. Directions and planes are in the conventional cell, and stand for their equivalents, which together may span more dimensions than one path does. All but the lowest had a lighter search, and so are upper bounds.", "r2SCAN_barriers_by_extent_of_travel_eV": {"in all three dimensions": 0.73}, "if_it_never_rests_on_a_host_site": {"r2SCAN_barrier_eV": 0.44, "from_a_form_whose_r2SCAN_energy_is_eV": 0.28, "which_is": "B between the sites. Nearest to the guest are 1 Cd at 2.17 Å and 2 Te at 2.20 to 2.21 Å."}}, "path": {"about": "Structures and energies here are r²SCAN's as relaxed, before the final single points, and energies count from form A. A letter stands for all of a form's copies by symmetry, and a hop may be taken either way. Up to five of the lowest forms are listed, with those on the path. Other atoms than those named may lie well off their sites.", "forms": {"A": {"r2SCAN_energy_eV": 0.0, "is": "B 0.5 Å from a site of Cd, with a displaced Cd atom 2.1 Å from it. Nearest to the guest are 1 Cd at 2.15 Å and 3 Te at 2.32 to 2.33 Å."}, "B": {"r2SCAN_energy_eV": 0.28, "is": "B between the sites. Nearest to the guest are 1 Cd at 2.17 Å and 2 Te at 2.20 to 2.21 Å."}, "C": {"r2SCAN_energy_eV": 0.29, "is": "B 0.8 Å from a site of Te, with a displaced Te atom 2.0 Å from it. Nearest to the guest are 1 Te at 2.02 Å and 1 Cd at 2.20 Å."}, "D": {"r2SCAN_energy_eV": 0.45, "is": "B between the sites. Nearest to the guest are 2 Te at 2.18 to 2.25 Å and 1 Cd at 2.23 Å."}, "E": {"r2SCAN_energy_eV": 0.61, "is": "B between the sites. Nearest to the guest are 2 Te at 2.24 to 2.25 Å, 1 Cd at 2.30 Å and 1 Cd at 2.66 Å."}}, "hops": [{"hop": 1, "between": ["B", "A"], "largest_moves": "Cd by 1.3 Å and B by 0.9 Å", "r2SCAN_energies_along_it_eV": [0.29, 0.3, 0.34, 0.26, 0.03, 0.0]}, {"hop": 2, "between": ["C", "B"], "largest_moves": "B by 1.7 Å and Te by 1.3 Å", "r2SCAN_energies_along_it_eV": [0.3, 0.34, 0.53, 0.73, 0.47, 0.33, 0.28], "is_the_highest": true}, {"hop": 3, "between": ["C", "C"], "largest_moves": "Te by 2.0 Å and B by 1.4 Å", "r2SCAN_energies_along_it_eV": [0.3, 0.34, 0.47, 0.58, 0.55, 0.34, 0.3]}], "a_sequence_of_hops_that_repeats": [1, 2, 3, 2, 1], "at_the_highest_saddle": "Nearest to the guest are 1 Te at 2.09 Å and 1 Cd at 2.16 Å."}, "r2SCAN_as_relaxed_by_sites_in_the_supercell_eV": {"64": 0.72, "128": 0.73, "64, for the larger cell's form and saddle": 0.72}, "structures": {"about": "The cells are the host's r²SCAN ones. The atoms are those within 4.5 Å of the guest, in Å from it, as r²SCAN relaxed them. The saddle needn't lie beside the lowest form.", "space_group": "F-43m (216)", "conventional_cell_ang": [[6.557, 0.0, 0.0], [0.0, 6.557, 0.0], [0.0, 0.0, 6.557]], "supercell_ang": [[0.0, 13.115, 13.115], [13.115, 0.0, 13.115], [13.115, 13.115, 0.0]], "lowest_form": ["B 0.00 0.00 0.00", "Cd -1.24 -1.24 -1.24", "Te -1.50 1.26 1.26", "Te 1.26 1.24 -1.52", "Te 1.26 -1.52 1.24", "Cd -0.11 3.02 3.02", "Cd 3.04 3.02 -0.15", "Cd 3.04 -0.14 3.02", "Cd -3.40 -0.32 2.88", "Cd -3.40 2.88 -0.32", "Cd -0.29 -3.42 2.88", "Cd -0.29 2.88 -3.42"], "highest_saddle": ["B 0.00 0.00 0.00", "Te 1.32 -1.14 1.14", "Cd -1.97 0.63 -0.63", "Te 0.69 2.01 -2.01", "Cd -0.91 -2.61 2.61", "Cd 2.65 0.97 2.82", "Cd 2.65 -2.82 -0.97", "Te -2.94 -1.04 -2.56", "Te -2.94 2.56 1.04"]}, "warnings_in_any_run_including_those_set_aside": {"cutoff_below_recommended": "The cutoff of 420 eV is below the recommended 500 eV.", "barrier_in_doubt": "The path is highest at an end point, so it has no barrier, to the accuracy of force_tolerance.", "neb_end_point": "The first end point is at least 0.068 eV higher than another geometry on the same side of the energy maximum, so the barrier from this end point is underestimated.", "lost_moment": "An atom or the cell lost its initial magnetic moment."}, "run_times": ["a first look at one charge, with several r²SCAN relaxations side by side, in our DFT code (65 atoms): 1,973 s on 16 vCPUs (AMD EPYC).", "a stretch of the search, which is many r²SCAN relaxations and elastic bands, in our DFT code, 14 runs (65 to 129 atoms): 814 to 7,368 s each on 16 vCPUs (AMD EPYC).", "r²SCAN single point, in our DFT code, 2 runs (65 atoms): 123 to 127 s each on 16 vCPUs (AMD EPYC).", "r²SCAN single point, at the higher cutoff and on the finer mesh, in our DFT code, 6 runs (129 atoms): 298 to 466 s each on 16 vCPUs (AMD EPYC).", "relaxations in r²SCAN and then in HSE06, in our DFT code (65 atoms): 806 s on 16 vCPUs (AMD EPYC).", "elastic bands in r²SCAN and then in HSE06, with their ends' relaxations, in our DFT code, 5 runs (65 atoms): 1,384 to 3,427 s each on 32 vCPUs (AMD EPYC).", "HSE06 single point, in our DFT code (65 atoms): 638 s on 16 vCPUs (AMD EPYC).", "r²SCAN single points that test a closed shell against spin-polarised states, in our DFT code (129 atoms): 788 s on 16 vCPUs (AMD EPYC).", "r²SCAN and HSE06 single points that test a closed shell against spin-polarised states, in our DFT code, 2 runs (65 atoms): 3,765 to 4,565 s each on 16 vCPUs (AMD EPYC)."]}